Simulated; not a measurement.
{"formula": "FrEuO2", "space_group": "P6_3/mmc", "property": "orbital make-up of the electronic states", "method": {"name": "r²SCAN, with Löwdin's projections of the states", "program": "our DFT code", "known_error": "In our tests on 61 crystals, our DFT code and VASP agreed within 0.05 eV on a centre and 1 point on a share nine times in ten, but another choice of orbitals often changes a share by 10 to 60% of itself, and typically moves a centre by 0.1 eV, or by 0.3 for an early metal's d and 0.7 for a metal's p."}, "notes": ["Our DFT code projects the states on free atoms' orbitals, made orthogonal by Löwdin's method, and our own script averages over energy, so counts and shares are approximate.", "A shell's centre is the mean energy of the middle 80% of its filled states, over all its element's atoms, and its marks are the means around their 10% and 90% points. Its count includes its share of the bonds, so a formally empty shell has one too.", "What a shell has below the lowest energy that is counted, as in the 2s bands of N, O and F, is left out, so its count can be short.", "Energies are from the valence-band top, and states are counted down to −12 eV. A shell may have gaps between its marks, so its centre is a mean and needn't be a level. Weight in a distant band can pull a mark far out, and the centre too.", "The shares of the highest filled and the lowest empty state are means over any states that are degenerate with them. Those within 0.3 eV can differ, since a flatter band nearby can outweigh that state.", "The rest of the states lies in shells that aren't named, such as most elements' outer s, or in no orbital, as between the atoms. Most metals' empty p shells aren't projected on, so their neighbours' counts and shares take in part of that weight.", "The d shell of Eu is wide enough to take in part of the neighbours' states, so its weight in the filled states can be too high.", "These states are calculated without spin–orbit coupling, which would split Eu 4f.", "The remaining notes are on the crystal's structure and ground state.", "Nearly all the compounds of Fr from which the hull is built are copies of like elements' compounds, so a missing competing phase is likelier than usual.", "r²SCAN puts Eu's filled 4f levels too high, which narrows the gap of a compound of divalent Eu or closes it, and its volume can be 5% too small. It also binds trivalent Eu too weakly, by about 0.6 eV for each Eu atom beyond its usual error, in our test against measurement.", "Beside the open 4f shell of trivalent Ce, Eu or Yb, the gap in r²SCAN usually opens at the 4f levels, and was 4 to 8 times too narrow in our tests on five oxides.", "r²SCAN can choose the wrong magnetic order, or give one to a crystal that really has none."], "caution": "The crystal's structure or ground state is in some doubt; see the notes after the results.", "values": {"filled_shells": {"Eu 5d": {"electrons_per_atom": 1.2, "centre_eV": -2.52, "lower_mark_eV": -4.8, "upper_mark_eV": -1.6}, "Eu 4f": {"electrons_per_atom": 6.3, "centre_eV": -1.14, "lower_mark_eV": -2.0, "upper_mark_eV": -0.5}, "O 2p": {"electrons_per_atom": 5.0, "centre_eV": -2.06, "lower_mark_eV": -2.9, "upper_mark_eV": -1.2}}, "shares_within_0.3_eV_of_the_valence_band_top_percent": {"Eu 4f": 56, "O 2p": 39, "Eu 5d": 2, "the rest": 3}, "shares_within_0.3_eV_of_the_conduction_band_bottom_percent": {"Eu 4f": 79, "O 2p": 18, "the rest": 3}, "shares_of_the_highest_filled_state_percent": {"Eu 4f": 49, "O 2p": 48, "the rest": 3}, "shares_of_the_lowest_empty_state_percent": {"Eu 4f": 87, "O 2p": 10, "the rest": 3}, "other_spins_edge_below_the_valence_band_top_eV": 1.22, "other_spins_edge_above_the_conduction_band_bottom_eV": 2.2, "top_and_bottom_have_opposite_spins": false}, "structure": {"cell": {"a": 3.665, "c": 13.828}, "sites": [["Fr", "2c", "1/3", "2/3", 0.25], ["Eu", "2a", 0, 0, 0], ["O", "4f", "1/3", "2/3", 0.5806]], "relaxed_in": "r²SCAN", "starting_structure": "a guess, made by putting other elements into another crystal's structure, with its cell estimated from like compounds, by learned potentials and a fit to DFT's volumes"}, "ground_state": {"method": "r²SCAN", "program": "our DFT code", "energy_above_hull_meV_per_atom": 0, "magnetic_order": "ferromagnetic", "kind_of_order_is_decided_in_this_method": false}, "notes_on_the_results": {"notes": ["The remaining notes are on the crystal's structure and ground state.", "Its Eu has a moment of about 6 μB, which marks it as trivalent, or nearly so. The real trivalent ion has no moment in its ground state, since its orbital moment, which is left out here, cancels its spin. r²SCAN also puts its one empty majority-spin 4f level at or just above the Fermi level, which closes any real gap or makes it far too narrow.", "The magnetic order is undecided, since the lowest states are too close to rank with confidence."]}, "run_times": {"this_property": ["Our DFT code, r²SCAN single point with density of states (8 atoms, 243 k-points, 1,296-point k-mesh for the density of states, spin-polarised): 65 s on 16 vCPUs (Intel Xeon)."]}}